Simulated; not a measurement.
{"formula": "Al4B6O15", "space_group": "R3", "property": "point defect", "of": {"defect": "interstitial H"}, "method": {"name": "DD-RSH-CAM supercell at one k-point, with the atoms held where r²SCAN left them after a search in PBEsol, and corrected for its size", "program": "VASP 6.6.1, with our DFT code for the band gap and the permittivities, and pydefect 0.10.1 for the correction", "known_error": "Hydrogen's levels were 0.13 eV from measured ones on average in eight semiconductors, though in wide gaps it came out deep where a shallow state is also seen."}, "notes": ["Charges from +1 to −1 were calculated, in a supercell of 100 atoms whose images lie 10.9 Å apart. There, at one mean-value k-point, away from Γ, VASP relaxed eleven defect structures with PBEsol, and then, with r²SCAN, the best at each charge that the defect held. A relaxation stops, often at its first step in the second functional, once it is predicted to gain under 4 meV more in the first or 8 meV in the second, and that gain is counted. One that runs out of steps may have up to 50 meV left. The size correction (after Kumagai and Oba) uses a static permittivity of 5.2 to 6.0 by axis.", "Only its likeliest places were calculated, so a lower one may have been missed. Only the nearest neighbours are listed, so longer bonds may be left out.", "In our tests on nine oxides of Zn, Cd or main-group metals, DD-RSH-CAM's gap was always wider than the measured one, by 0.7 eV on average. So this gap may be too wide, and levels may lie nearer one edge or both than is given.", "The remaining notes are on the crystal's structure and ground state.", "The gap in r²SCAN is typically 20 to 30% too narrow, by our tests."], "structure": {"cell": {"a": 11.44, "c": 6.48}, "sites": [["Al", "3a", 0, 0, 0], ["Al", "9b", 0.0243, 0.7675, 0.0578], ["B", "9b", 0.185, 0.0422, 0.3136], ["B", "9b", 0.1968, 0.1356, 0.6579], ["O", "9b", 0.0578, 0.155, 0.1805], ["O", "9b", 0.0702, 0.6844, 0.2594], ["O", "9b", 0.1549, 0.1176, 0.8594], ["O", "9b", 0.1622, 0.0274, 0.5254], ["O", "9b", 0.1748, 0.7979, 0.8999]], "relaxed_in": "r²SCAN", "starting_structure": "a calculated one from the Materials Project"}, "values": {"host_band_gap_eV": 10.43, "stable_charges": [1, -1], "transition_levels": [{"charges": "+1/-1", "above_valence_band_eV": 5.87, "below_conduction_band_eV": 4.56}]}, "ground_state": {"method": "r²SCAN", "program": "our DFT code", "energy_above_hull_meV_per_atom": 0, "magnetic_order": "none"}, "notes_on_the_results": {"notes": ["VASP then ran DD-RSH-CAM on three of the defect's structures and on the perfect cell, with the atoms held. Those are the states that were stable in r²SCAN or might become so, and the hybrid hasn't tested any other charge. The valence-band top is the perfect cell's highest level, moved by r²SCAN's step from its k-point to the true top, and the gap of 10.4 eV is DD-RSH-CAM's by our DFT code. DD-RSH-CAM's share of exact exchange falls from 100% at short range to 39% at long range, which is the inverse of the crystal's electronic permittivity, and is half way between at 0.3 Å.", "As the Fermi level rises through the gap, the defect's charge goes from +1 to −1. (+1/−1) lies 5.87 eV above the valence-band top and 4.56 eV below the conduction-band bottom. It takes more than one electron at once (negative U), and there the charge 0 lies 1.47 eV higher.", "Counting from the valence-band top, the study from r²SCAN's energies, in HSE06's gap of 7.8 eV, has (+1/−1) at 3.92 eV. That puts (+1/−1) 3.84 eV below HSE06's conduction-band bottom.", "At a charge of +1, it has 1 O at 0.99 Å. At a charge of −1, it has 1 B at 1.22 Å."]}, "run_times": {"this_property": ["Our DFT code, r²SCAN DFPT permittivity and Born charges with their ground state (25 atoms, 54 k-points, further k-points of its own for the field's response): 9 s on 16 vCPUs (AMD EPYC).", "Our DFT code, RPA@r²SCAN dielectric matrix at one q-point with its ground state (25 atoms, 2 k-points, 1,021 empty bands, 150 eV screening cutoff): 19 s on 16 vCPUs (AMD EPYC).", "Our DFT code, DD-RSH-CAM single point (25 atoms, 3×3×3 k-mesh): 38 s on 16 vCPUs (AMD EPYC).", "Our DFT code, r²SCAN single point (25 atoms, 54 k-points): 15 s on 4 vCPUs (AMD EPYC).", "Our DFT code, HSE06 single point (25 atoms, 3×3×3 k-mesh): 25 s on 16 vCPUs (AMD EPYC).", "Our DFT code, r²SCAN single point with band energies (25 atoms, 80 k-points, bands at 4 k-points): 16 s on 4 vCPUs (AMD EPYC).", "Our DFT code, r²SCAN DFPT Γ-point phonons, permittivity and Born charges with their ground state (25 atoms, 54 k-points, further k-points of its own for the field's response): 46 s on 16 vCPUs (AMD EPYC).", "pydefect, finite-size charge corrections, 13 runs: 2 to 3 s each on 4 vCPUs, summing to 27 s.", "Its runs, timed or not, include those on the perfect crystal, and the semilocal search for the defect's structures."]}}